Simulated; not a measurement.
{"formula": "Sc6FeCo", "space_group": "I4/mmm", "property": "plasma frequency and Fermi velocity", "method": {"name": "r²SCAN", "program": "The DFT code and BoltzTraP2 26.3.1", "known_error": "In our tests on 28 metals, its plasma frequencies missed the measured ones by 13% in the median and were mostly too high, most of all in the magnets Fe and FeSn, at 1.7 and 2.6 times the measured."}, "notes": ["BoltzTraP2 interpolated the bands from 117 irreducible k-points. The sums over the Fermi surface are at 300 K, without spin–orbit coupling. The plasma frequency is Drude's, unscreened. All electrons are taken to have one mean free path λ, which isn't calculated. Correlations that make electrons heavier are left out.", "These are the figures of the magnetic order that is given, and can change much with that order.", "The remaining notes are on the crystal's structure and ground state.", "r²SCAN puts the magnetic metals Cr, Fe and Co too low in energy beside many of their compounds, so one that has been made can seem unstable, most of all where that element is among its competing phases.", "r²SCAN can give a metal moments that are too large, or that the real one lacks, and can choose the wrong order."], "structure": {"cell": {"a": 4.57, "c": 15.751}, "sites": [["Sc", "4e", 0, 0, 0.2483], ["Sc", "8g", 0, 0.5, 0.0943], ["Fe", "2a", 0, 0, 0], ["Co", "2b", 0, 0, 0.5]], "relaxed_in": "r²SCAN", "starting_structure": "a calculated one from the Alexandria database"}, "values": {"plasma_frequency_eV": 2.52, "rms_fermi_velocity_1e5_m_per_s": 2.89, "resistivity_times_mean_free_path_1e-16_ohm_m2": 24.3, "lowest_plasma_frequency_eV": 2.16, "highest_plasma_frequency_eV": 2.69, "resistivity_times_mean_free_path_along_best_axis_1e-16_ohm_m2": 21.6, "resistivity_times_mean_free_path_along_worst_axis_1e-16_ohm_m2": 32.4, "spin_polarisation_of_current_percent": 87}, "ground_state": {"method": "r²SCAN", "program": "dft", "energy_above_hull_meV_per_atom": 69, "magnetic_order": "ferromagnetic"}, "notes_on_the_results": {"notes": ["The plasma frequency is 2.69 eV in the ab plane and 2.16 along c, with a root mean square of 2.52.", "The resistivity times λ is 21.6 × 10⁻¹⁶ Ω m² in the ab plane and 32.4 along c, with a harmonic mean of 24.3.", "The mean plasma frequency is 2.44 eV for the majority spin and 0.65 eV for the minority spin, which add in squares. In these sums the two spins have 0.51 and 0.09 states per eV and atom, with root-mean-square velocities of 3.03 and 1.93 × 10⁵ m/s. With one relaxation time, the current's spin polarisation is 87%, in favour of the majority spin."]}, "run_times": {"this_property": ["r²SCAN single point with band energies, 3 runs (8 atoms, 512 k-points, spin-polarised): from 13 s (bands at 48 k-points) to 28 s (bands at 320 k-points) on 16 vCPUs (AMD EPYC), summing to 58 s.", "BoltzTraP2, band interpolation and Boltzmann transport, 2 runs (8 atoms, 14 bands): 3 s (48 irreducible k-points) and 3 s (117 irreducible k-points) on 4 vCPUs (AMD EPYC).", "Together these used 16 vCPU-minutes."]}}